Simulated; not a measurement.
{"subject": "InP with Al on 3.12% of the In sites (6.1×10²⁰ cm⁻³)", "series": ["Dopants on 3.12% of the In sites of InP (6.1×10²⁰ cm⁻³)", "Al on In in InP"], "host": {"name": "InP", "space_group": "F-43m", "conventional_vectors_ang": {"a": [5.886, 0.0, 0.0], "b": [0.0, 5.886, 0.0], "c": [0.0, 0.0, 5.886]}, "about": "Its lattice was relaxed beforehand in our DFT code, with r²SCAN+rVV10.", "conduction_edge_at": "Γ", "valence_edge_at": "Γ"}, "cell": {"about": "One neutral dopant in a periodic cell with the undoped lattice, so the dopants form an ordered array, all of them substitutional, with no pairs, clusters or compensating defects. It doesn't show whether so much can be dissolved, or how much of it would be active in a real sample. In particular, one neutral dopant can't form a negative DX centre by taking another's electron.", "formula": "In31P32Al", "nearest_dopants_apart_ang": 11.8, "vectors_ang": [[11.771, 0.0, 0.0], [0.0, 11.771, 0.0], [0.0, 0.0, 11.771]]}, "structure": {"method": "r²SCAN in VASP 6.6.1 (our patched build), on a k-mesh of 3×3×3, through Γ, with our own optimiser. PBEsol first relaxed 6 starts with no symmetry in a cell of 64 atoms: the dopant on its site, with its neighbours moved out or in, with a bond broken in either of two ways, and shaken. r²SCAN then relaxed the lowest few there, each with the symmetry that it nearly had, and the best once more with no symmetry and a bond stretched. A form with less symmetry is taken only if it's lower by about 0.03 eV. In r²SCAN, a dopant whose valence differs from the replaced atom's began with a moment, and unless one is given lost it, or was lower without it. A hybrid's own relaxation, which wasn't run, might trap a carrier that this leaves free.", "site": "In site, beside 4 P", "point_group": "-43m", "keeps_the_site's_symmetry": true, "dopant's_move_ang": 0.0, "bonds_ang": ["P 2.400", "P 2.400", "P 2.400", "P 2.400"], "the_replaced_atom's_bonds_ang": ["P 2.549", "P 2.549", "P 2.549", "P 2.549"], "atoms_near_the_dopant_ang": ["Al 0.000 0.000 0.000", "P 1.385 1.385 1.385", "P 1.385 -1.385 -1.385", "P -1.385 1.385 -1.385", "P -1.385 -1.385 1.385", "In -0.001 2.916 -2.916", "In -0.001 -2.916 2.916", "In 0.001 -2.916 -2.916", "In 2.916 -0.001 -2.916", "In 2.916 -2.916 -0.001", "In -2.916 -0.001 2.916", "In -2.916 0.001 -2.916", "In -2.916 2.916 -0.001", "In -2.916 -2.916 0.001", "In 0.001 2.916 2.916", "In 2.916 0.001 2.916", "In 2.916 2.916 0.001"]}, "lattice_strain": {"method": "r²SCAN in VASP 6.6.1 (our patched build): the doped cell's stress, less the undoped cell's and corrected for the plane waves' cutoff and the forces left on its atoms, over the host's stiffness. This is the strain that would free the cell, to first order, averaged over the dopant's orientations. It includes the free carriers' own effect. The bands below are at the undoped lattice, and the gap's further change is the undoped host's under this strain, in r²SCAN.", "known_error": "Against measured lattices, for 17 dopants in Si, Ge, diamond, GaAs, GaSb and two oxides, the median error in the strain over the dopants' density was 0.25 Å³, or 9%, with every sign right, which passed our check. In those oxides, Nb's in SrTiO₃ was 1% too large, and Sn's in In₂O₃ 37% too small. It has no layered host.", "mean_linear_strain_percent": -0.242, "linear_strain_over_the_dopants'_density_ang3": -3.95, "gap's_further_change_eV": 0.042}, "bands": {"method": "Each method is a self-consistent run in VASP 6.6.1 (our patched build) on the structure above, with a Gaussian smearing of 0.08 eV and no spin–orbit coupling. Our own script unfolds its orbitals by projecting them on the host's Bloch states. A doped cell's band edge is where most of the weight of the host's edge state has gone, so the dopant's own states may lie in the gap beyond it. Where the dopant splits degenerate states, an edge or valley is the mean of those that fold onto one k-point of the cell. Changes are from the same cell with no dopant, and an edge's own shift is against the mean potential at the cores of the host's atoms beyond the dopant's neighbours. A share on an atom is that of the weight within all the atoms' spheres. Carriers count as free where over half of their orbital (or 35%, if that gives a whole number of them) lies on the host's few states nearest the edge, or nearly all on its nearest dozen, and the edge itself holds some. Two filled orbitals that share one such state evenly count as one. The plane waves reach 330 eV, with the PAW files Al_GW, In_d_GW and P_GW. The array folds host states near the conduction edge onto each other, and the dopant's self-consistent potential mixes them. The scattering potential is the root-mean-square matrix element between those that first become nearly level, about 0.90 eV from the edge and 0.93 Å⁻¹ apart, times the cell's volume. Where a second band is nearly level at the same wavevector, the mean includes the element with it too, which may be zero by symmetry. In the Born approximation the rate of scattering between them goes as its square. It isn't a mobility, and says nothing of scattering between other states. It's left out where the dopant mixes them strongly with further levels.", "known_error": "For 11 isovalent dopants in tetrahedral hosts and In₂O₃, HSE06's change of gap, with the lattice free, always had the measured sign, and a median error of 0.02 eV, or 18% (15 to 34% in the meta-GGAs). It missed our check on the differences between one host's dopants. In our tests on F in ZnO and Al in Si, a cutoff of 620 eV with finer grids moved the meta-GGAs' change of gap, Fermi level and mass by at most 1%. For Al in 54 atoms of Si, a finer k-mesh moved HSE06's by 3%, 1% and under 1%. The array's shape matters. For 147 dopants in two shapes of cell, scaled to one concentration, r²SCAN's change of gap differed by a median of 0.012 eV (28% of it), and for one in ten by over 0.04 eV, or more than its own size. ", "HSE06, a screened hybrid": {"k_mesh": "2×2×2, shifted off Γ", "spin": "It was run without spin.", "outcome": "It gives no free carriers.", "undoped_gap_eV": 1.393, "gap_change_eV": 0.029, "conduction_edge": {"shift_eV": 0.008, "weight_kept_percent": 100, "on_the_dopant_percent": 0.9}, "valence_edge": {"shift_eV": -0.021, "weight_kept_percent": 98, "on_the_dopant_percent": 0.3}, "gap_between_the_cell's_filled_and_empty_bands_at_the_k_points_run_eV": 1.422, "conduction_band_at_the_level_that_one_electron_for_each_dopant_would_reach": {"slope_over_the_undoped_band's": 0.99, "at_each_pair_of_k_points": [0.99, 0.99, 0.99, 0.99], "with_only_the_seven_nearest_put_down_to_the_array": 0.99, "with_the_array's_own_slowing": 0.98, "weight_kept_percent": 99, "on_the_dopant_percent": 1.0, "mostly_in_its_shell": "s", "on_the_replaced_atom_when_undoped_percent": 1.8}, "scattering_potential_for_electrons_eV_ang3": 32.0}, "r²SCAN, a meta-GGA": {"k_mesh": "6×6×6, shifted off Γ", "spin": "It was run without spin.", "outcome": "It gives no free carriers.", "gap_change_eV": 0.031, "conduction_edge": {"shift_eV": 0.01, "weight_kept_percent": 100, "on_the_dopant_percent": 0.8}, "valence_edge": {"shift_eV": -0.021, "weight_kept_percent": 98, "on_the_dopant_percent": 0.3}, "gap_between_the_cell's_filled_and_empty_bands_at_the_k_points_run_eV": 1.107, "conduction_band_at_the_level_that_one_electron_for_each_dopant_would_reach": {"slope_over_the_undoped_band's": 0.99, "at_each_pair_of_k_points": [0.99, 0.98, 0.98, 0.99], "with_only_the_seven_nearest_put_down_to_the_array": 0.98, "with_the_array's_own_slowing": 0.98, "weight_kept_percent": 99, "on_the_dopant_percent": 0.8, "mostly_in_its_shell": "s", "on_the_replaced_atom_when_undoped_percent": 1.9}, "scattering_potential_for_electrons_eV_ang3": 31.0}, "TASK, a meta-GGA made for band gaps": {"k_mesh": "6×6×6, shifted off Γ", "spin": "It was run without spin.", "outcome": "It gives no free carriers.", "gap_change_eV": 0.039, "conduction_edge": {"shift_eV": 0.015, "weight_kept_percent": 100, "on_the_dopant_percent": 0.7}, "valence_edge": {"shift_eV": -0.024, "weight_kept_percent": 98, "on_the_dopant_percent": 0.3}, "gap_between_the_cell's_filled_and_empty_bands_at_the_k_points_run_eV": 1.853, "conduction_band_at_the_level_that_one_electron_for_each_dopant_would_reach": {"slope_over_the_undoped_band's": 0.98, "at_each_pair_of_k_points": [0.98, 0.98, 0.98, 0.98], "with_only_the_seven_nearest_put_down_to_the_array": 0.97, "with_the_array's_own_slowing": 0.96, "weight_kept_percent": 98, "on_the_dopant_percent": 0.7, "mostly_in_its_shell": "s", "on_the_replaced_atom_when_undoped_percent": 1.7}, "scattering_potential_for_electrons_eV_ang3": 31.0}, "LAK, a meta-GGA made for gaps and bonding": {"k_mesh": "6×6×6, shifted off Γ", "spin": "It was run without spin.", "outcome": "It gives no free carriers.", "gap_change_eV": 0.025, "conduction_edge": {"shift_eV": 0.006, "weight_kept_percent": 100, "on_the_dopant_percent": 0.9}, "valence_edge": {"shift_eV": -0.019, "weight_kept_percent": 98, "on_the_dopant_percent": 0.3}, "gap_between_the_cell's_filled_and_empty_bands_at_the_k_points_run_eV": 1.623, "conduction_band_at_the_level_that_one_electron_for_each_dopant_would_reach": {"slope_over_the_undoped_band's": 0.99, "at_each_pair_of_k_points": [0.99, 0.99, 0.98, 0.98], "with_only_the_seven_nearest_put_down_to_the_array": 0.98, "with_the_array's_own_slowing": 0.97, "weight_kept_percent": 99, "on_the_dopant_percent": 1.0, "mostly_in_its_shell": "s", "on_the_replaced_atom_when_undoped_percent": 1.9}, "scattering_potential_for_electrons_eV_ang3": 35.0}, "agreement": "The methods agree on the number of free carriers. At the undoped lattice the gap widens in HSE06, r²SCAN, TASK and LAK."}, "run_times": ["PBEsol relaxation of a doped cell in VASP, 6 runs (64 atoms): 216 to 480 s each on 8 vCPUs (AMD EPYC).", "r²SCAN relaxation of a doped cell in VASP (64 atoms): 665 s on 16 vCPUs (AMD EPYC).", "r²SCAN relaxation of a doped cell in VASP (64 atoms): 2,167 s on 32 vCPUs (AMD EPYC).", "r²SCAN stress of the doped cell in VASP (64 atoms): 778 s on 32 vCPUs (AMD EPYC).", "r²SCAN stress of the undoped cell in VASP (64 atoms): 1,333 s on 32 vCPUs (AMD EPYC).", "r²SCAN bands of the doped cell in VASP (64 atoms): 905 s on 32 vCPUs (Intel Xeon).", "r²SCAN bands of the undoped cell in VASP (64 atoms): 1,110 s on 32 vCPUs (AMD EPYC).", "TASK bands of the doped cell in VASP (64 atoms): 1,240 s on 32 vCPUs (AMD EPYC).", "TASK bands of the undoped cell in VASP (64 atoms): 1,050 s on 32 vCPUs (AMD EPYC).", "LAK bands of the doped cell in VASP (64 atoms): 1,050 s on 32 vCPUs (Intel Xeon).", "LAK bands of the undoped cell in VASP (64 atoms): 1,338 s on 32 vCPUs (AMD EPYC).", "HSE06 bands of the doped cell in VASP (64 atoms): 6,201 s on 32 vCPUs (AMD EPYC).", "HSE06 bands of the undoped cell in VASP (64 atoms): 7,605 s on 32 vCPUs (AMD EPYC)."]}